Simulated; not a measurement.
{"formula": "Mg2VO4", "space_group": "I4_1/amd", "property": "barrier to an ion's migration", "of": {"ion": "Mg", "charge": 2, "mechanism": "vacancy", "path": "the easiest"}, "method": {"name": "r²SCAN+U (U = 1 eV on V) in a supercell, on paths from nudged elastic bands in the learned potential PET-OMat", "program": "The DFT code, with UPET 0.3.1 and ASE 3.30 for the paths", "known_error": "For doubly charged ions in magnets we have compared only two barriers with measurements, and r²SCAN+U was within the measured range for Co in CoO, and 0.4 eV above it for Ni in NiO, where half of that came from a saddle that ended in a higher electronic state."}, "notes": ["Those differ slightly, which adds to the error of any difference between the runs, and can by itself fail a check.", "The barrier is the least energy, above the lowest form of one isolated vacancy, at which the hops that were found join into an endless path. The energy to make the vacancy, its binding to other defects, and zero-point motion are left out.", "The supercell has 56 atoms and repeats every 8.3 Å, with the crystal's lattice held. The vacancy is made by removing Mg²⁺, against a uniform background charge, so no polaron goes with it.", "The potential's own figures come from structures that the learned potential PET-OMat relaxed and DFT didn't. The potential was trained on PBE, and has no notion of charge.", "Within one search, any second potential only recalculates the energies, with no atom moved, and its figures aren't given here.", "The search follows a limited number of forms and hops, and can miss a lower path.", "Fixed settings of the search for hops, unless a run says otherwise: BFGS relaxes the defect's forms to 0.015 eV/Å or for 150 steps, whichever comes first. Each hop is first relaxed halfway along, in up to 5 of the roomiest ways past the atoms in between. Only hops that may bear on a barrier, and a few more, get a band, by one of those ways. Another way gets one only if its middle lies below that band's top, so a lower way can be missed. A band starts with 5 to 9 images between its ends, and has springs of 1 eV/Å² and the improved tangent. FIRE moves it to 0.3 eV/Å or for 25 steps, and then, with its top image climbing and looser limits for the others, to 0.04 eV/Å or for 80 steps. A band that passes a resting place is split there. A top image that hasn't settled is then moved on its own, by BFGS. A hop is given up if its ends relax to other places, if over 0.12 eV/Å is left on its top image, or if an atom jumps over 2.2 Å between images. In a larger cell BFGS relaxes each form and saddle to 0.01 eV/Å or for 110 steps, with a saddle kept from moving along its band. Any band still running 120 minutes into the search is stopped, and so is any relaxation at 180 minutes.", "Fixed settings of DFT's correction of a hop: it takes up to 10 quasi-Newton steps, which start from the potential's force constants and move no atom over 0.2 Å. They end once the next is predicted to change the energy by under 0.02 eV, or 0.06 after the last that is allowed, and that change is added. A saddle whose first forces reach 0.15 eV/Å (rms) is also tested by a step off it, if any step is left.", "The remaining notes are on the crystal's structure and ground state.", "A real form can lie above another if it is made at high pressure or temperature. DFT can also misrank two forms, as r²SCAN puts rutile above anatase, and hcp Co above bcc.", "r²SCAN+U can choose the wrong magnetic order, or give one to a crystal that really has none.", "A U can give moments to a compound with one d electron that really has none, as it does the metal SrVO₃, and VO₂, whose ions really pair."], "caution": "The crystal's structure or ground state is in some doubt; see the notes after the results.", "structure": {"origin_choice": 2, "cell": {"a": 5.84, "c": 8.467}, "sites": [["Mg", "8c", 0, 0, 0], ["V", "4b", 0, 0.25, 0.375], ["O", "16h", 0, 0.0018, 0.2454]], "relaxed_in": "r²SCAN+U (U = 1 eV on V)", "starting_structure": "a calculated one from the Materials Project"}, "values": {"barrier_eV": 0.75, "path_crosses_the_crystal": "in all three directions", "hops_calculated_in_DFT": [{"between": "two Mg sites", "length_Å": 2.96, "direction": "along ⟨111⟩", "saddle_above_the_lowest_form_eV": 0.75}, {"between": "two Mg sites", "length_Å": 2.92, "direction": "along a", "saddle_above_the_lowest_form_eV": 0.86}], "neighbours_of_the_moving_ion": {"at_the_limiting_saddle": "3 O at 1.89 Å", "nearest_other_atom_there": "O at 2.49 Å", "nearest_O_there_had_they_not_moved": "1.61 to 1.79 Å", "nearest_O_when_it_is_on_its_lattice_site": "6 at 2.07 Å"}, "by_the_learned_potential_alone": {"barrier_without_size_correction_eV": null, "energies_along_the_limiting_hop_without_size_correction_eV": [0.0, 0.08, 0.39, 0.57, 0.26, 0.58, 0.4, 0.07, 0.0], "limiting_hop_bows_by_Å": 0.8}}, "ground_state": {"method": "r²SCAN+U", "program": "dft", "energy_above_hull_meV_per_atom": 43, "magnetic_order": "ferromagnetic", "kind_of_order_is_decided_in_this_method": false}, "notes_on_the_results": {"notes": ["The barrier isn't corrected for the strain between the defect and its periodic copies, which is often worth 0.1 eV. The potential's correction, from a cell of 224 atoms (14.4 Å), wasn't applied, since the potential misses r²SCAN+U's energy for a form or saddle here by over 0.2 eV. By a sum over point charges, the charge's interaction with its copies makes the barrier too high by about 0.6 eV divided by the static permittivity, which wasn't calculated.", "In the potential, and before any correction for the cell's size, the limiting hop has a resting place on the way, 0.32 eV below the saddle.", "The supercell's net moment is 8.0 μB with the vacancy at rest, and 8.0 at the saddle. Each was started from one pattern of spins, and other states of the spins or orbitals, which weren't searched, could shift the barrier.", "On the potential's vacancy and saddle, r²SCAN+U found forces of 0.49 eV/Å (rms). Relaxing them in r²SCAN+U moved atoms by up to 0.11 Å. That took 2 steps for the vacancy and 7 steps for the saddle.", "The potential's own barrier has no value, since the top of a hop that may decide the barrier changes from 0.58 to 0.85 eV between supercells of 56 and 224 atoms. Taken as they stand, its energies give 0.58 eV in this supercell. PET-OMat learned the oxides and fluorides of V with a Hubbard U. PET-OMat takes no spins as input, and learned mostly from parallel ones.", "The remaining notes are on the crystal's structure and ground state.", "Another structure of this formula, one built by analogy in space group Imma, lies 29 meV per atom below the crystal.", "The magnetic order is undecided, since the lowest states are too close to rank with confidence.", "The gap depends on the order: in r²SCAN+U and on the same k-points, another state, with opposed spins and no net moment, has a gap that is 0.11 eV wider."]}, "run_times": {"this_property": ["The learned potential PET-OMat, relaxations and nudged elastic bands for a vacancy's hops, then single points of the smaller cell in MACE-MPA-0 (55 atoms, at least 2 paths, minima and saddles relaxed again with 223 atoms): 4.5 min on 16 vCPUs (AMD EPYC).", "The learned potential PET-OMat, finite-difference Hessian to precondition DFT's steps, 3 runs (55 atoms): 36 to 40 s each on 4 vCPUs (Intel Xeon), summing to 1.9 min.", "r²SCAN+U single point, 18 runs (55 atoms, 8 k-points, spin-polarised, charged cell): 20 to 73 s each on 16 vCPUs (AMD EPYC), summing to 11 min.", "r²SCAN+U single point, 3 runs (55 atoms, 8 k-points, spin-polarised, charged cell): 1.8 to 2.5 min each on 16 vCPUs (AMD EPYC), summing to 6.1 min.", "Together these used 6.0 vCPU-hours."]}}